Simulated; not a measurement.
{"formula": "Ba2CoCuN", "space_group": "P4/mmm", "property": "magnetic ground state among collinear orders", "method": {"name": "r²SCAN", "program": "dft", "known_error": "On metals of V to Ni other than oxides and halides in our tests, it told rightly whether a magnet has a net moment or is an antiferromagnet in 82 of 96, made strong magnets' net moments 14% too large on average, and gave moments to 13 of 22 that have no magnetic order. Its competing phases and elements may have used any of our builds. Put on one zero, their energies agreed within 0.13 meV per atom in nine of ten, but about one magnetic run in fifty ended in another state."}, "notes": ["The moments are spins alone, and a site's is that within a sphere whose radius is about 0.4 of its atom's shortest bond.", "Plain r²SCAN's moments in the antiferromagnetic metals that we tested were about right where the measured ones are large, but 1 to 2 μB too high where those are about 2 μB or less. Plain r²SCAN also gives moments, small or large, to many metals that have no magnetic order.", "r²SCAN puts the magnetic metals Cr, Fe and Co too low in energy beside many of their compounds, so this crystal's energy above the hull may be too high."], "caution": "Some of these results are doubtful; see the notes after them.", "structure": {"cell": {"a": 5.723, "c": 3.559}, "sites": [["Ba", "2e", 0, 0.5, 0.5], ["Co", "1a", 0, 0, 0], ["Cu", "1c", 0.5, 0.5, 0], ["N", "1b", 0, 0, 0.5]], "relaxed_in": "r²SCAN", "starting_structure": "a calculated one from the Alexandria database"}, "values": {"magnetic_order": "antiferromagnetic", "kind_of_order_is_decided_in_this_method": true, "net_moment_μB_per_formula_unit": 0.0, "site_moments_μB": {"Co": [1.37, -1.37]}, "list_of_orders": [{"order": "the ground state's order (spins opposed in all of the Co–Co pairs at 3.51 Å and none at 5.71 Å)", "energy_meV_per_magnetic_atom": -184}, {"order": "spins opposed in all of the Co–Co pairs at 3.51 Å and half at 5.71 Å", "energy_meV_per_magnetic_atom": -181}, {"order": "spins opposed in all of the Co–Co pairs at 3.51 Å and 1/4 at 5.71 Å", "energy_meV_per_magnetic_atom": -169}, {"order": "spins opposed in all of the Co–Co pairs at 3.51 Å and all at 5.71 Å", "energy_meV_per_magnetic_atom": -167}, {"order": "no moments", "energy_meV_per_magnetic_atom": 0}]}, "ground_state": {"method": "r²SCAN", "program": "dft", "energy_above_hull_meV_per_atom": 83}, "notes_on_the_results": {"notes": ["By their coarse meshes of k-points, the list's energies can be several meV off.", "Spins are opposed in all of the Co–Co pairs at 3.56 Å. The spins form alternating (001) layers, 3.6 Å apart. The pairs that N bridges at over 140° are Co–N–Co at 3.56 Å (180°), all opposed.", "This is the lowest state found from nine collinear starts. The list's distances and energies, per Co, are from rougher runs with fewer k-points, on the structure relaxed from parallel spins. With the two compared states relaxed and with the full k-points, this state lies 193 meV per Co below the state without moments. The list leaves out further states, from −3.4 up."]}}